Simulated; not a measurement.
{"formula": "Rb2SnTeS2", "space_group": "C2/m", "property": "electric field gradients and quadrupole couplings", "method": {"name": "r²SCAN+rVV10", "program": "dft", "known_error": "In our tests on 74 crystals, 83 quadrupole couplings of various elements lay typically 10% from the measured ones, and within 25% four times in five, though small ones can be far off."}, "notes": ["The gradients are for atoms at rest. Vzz is the tensor's principal value of largest size. A coupling is the size of eQVzz/h, for the isotope's tabulated quadrupole moment Q (Stone, IAEA, INDC(NDS)-0833, 2021). A site's number counts its element's sites in the structure's order.", "Spin–orbit coupling is left out, which can move the gradients at and beside Sn and Te. In our tests it moved some heavy elements' by next to nothing, and Bi's in Bi₂Se₃ by over half.", "The remaining notes are on the crystal's structure and ground state.", "The gap in r²SCAN+rVV10 is typically 20 to 30% too narrow, by our tests."], "caution": "Some of these results are doubtful; see the notes after them.", "structure": {"cell": {"a": 14.165, "b": 7.183, "c": 10.35, "beta": 126.28}, "sites": [["Rb", "4i", 0.0734, 0, 0.3634], ["Rb", "4i", 0.2732, 0, 0.1436], ["Sn", "4i", 0.377, 0, 0.8097], ["Te", "4i", 0.3973, 0, 0.5682], ["S", "4g", 0, 0.2453, 0], ["S", "4i", 0.1963, 0, 0.7701]], "relaxed_in": "r²SCAN+rVV10", "starting_structure": "a calculated one from the Open Quantum Materials Database"}, "values": {"sites": {"Rb1": {"Vzz_1e21_V_per_m2": 2.48, "asymmetry": 0.75, "Vzz_axis": "at 65° to its shortest bond (to S)", "isotope": "87Rb", "quadrupole_coupling_size_MHz": 8.02, "highest_NQR_line_MHz": 4.37}, "Rb2": {"Vzz_1e21_V_per_m2": -2.22, "asymmetry": 0.84, "Vzz_axis": "at 23° to its shortest bond (to S)", "isotope": "87Rb", "quadrupole_coupling_size_MHz": 7.18, "highest_NQR_line_MHz": 3.99}, "Sn": {"Vzz_1e21_V_per_m2": -14.3, "asymmetry": 0.76}, "Te": {"Vzz_1e21_V_per_m2": 65.4, "asymmetry": 0.04}, "S1": {"Vzz_1e21_V_per_m2": -12.8, "asymmetry": 0.38, "isotope": "33S", "quadrupole_coupling_size_MHz": 21.5, "highest_NQR_line_MHz": 11.0}, "S2": {"Vzz_1e21_V_per_m2": 15.4, "asymmetry": 0.13, "isotope": "33S", "quadrupole_coupling_size_MHz": 25.8, "highest_NQR_line_MHz": 12.9}}}, "ground_state": {"method": "r²SCAN+rVV10", "program": "dft", "energy_above_hull_meV_per_atom": 5, "magnetic_order": "none"}, "notes_on_the_results": {"notes": ["Where the asymmetry is near 1, Vzz's sign and axis say little.", "The remaining notes are on the crystal's structure and ground state.", "The crystal's relaxation began in space group P-1 with 12 atoms in the primitive cell, and ended within 0.03 Å of the higher symmetry of space group C2/m."]}, "run_times": {"this_property": ["r²SCAN+rVV10 single point with electric field gradients (12 atoms, 120 k-points): 23 s on 16 vCPUs (Intel Xeon)."]}}